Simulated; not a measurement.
{"formula": "FrSnS3", "space_group": "P-1", "property": "relaxed structure and formation energy", "method": {"name": "r²SCAN+rVV10", "program": "dft", "known_error": "On compounds with a large volume per atom in our tests, it missed measured formation enthalpies by 0.06 eV per atom and volumes by 1.7% on average."}, "notes": ["The values with spin–orbit coupling rest on a further run, with no atom moved. All the others leave it out.", "The hull is built from a list of measured and predicted phases of these elements, in the same method. Most of those were relaxed by a learned potential and then loosely by DFT, which in a few left the potential's cell as it was.", "A label such as S1 counts that element's sites, in the structure's order.", "Our list of phases has no other structure of this formula, so none was compared.", "Nearly all the compounds of Fr from which the hull is built are copies of like elements' compounds, so a missing competing phase is likelier than usual.", "Francium has no stable isotope, so this crystal is radioactive.", "The gap in r²SCAN+rVV10 is typically 20 to 30% too narrow, by our tests."], "structure": {"cell": {"a": 6.831, "b": 7.164, "c": 7.698, "alpha": 93.82, "beta": 115.42, "gamma": 109.34}, "sites": [["Fr", "2i", 0.2316, 0.179, 0.3724], ["Sn", "2i", 0.2238, 0.5148, 0.9263], ["S", "2i", 0.1685, 0.6063, 0.6054], ["S", "2i", 0.2159, 0.6964, 0.1998], ["S", "2i", 0.344, 0.2312, 0.9495]], "relaxed_in": "r²SCAN+rVV10", "before_relaxation": {"source": "a guess, made by putting other elements into another crystal's structure, with its cell estimated from like compounds, by learned potentials and a fit to DFT's volumes", "space_group": "P-1", "cell": {"a": 6.885, "b": 7.657, "c": 7.774, "alpha": 99.39, "beta": 114.23, "gamma": 107.95}, "sites": [["Fr", "2i", 0.2336, 0.1878, 0.3568], ["Sn", "2i", 0.2228, 0.513, 0.9265], ["S", "2i", 0.1694, 0.6027, 0.6161], ["S", "2i", 0.217, 0.7016, 0.2115], ["S", "2i", 0.3393, 0.2416, 0.9327]]}}, "values": {"formation_energy_eV_per_atom": -0.848, "energy_above_hull_meV_per_atom": 0, "band_gap_eV": 2.05, "gap_is_direct": false, "least_direct_gap_eV": 2.16, "density_g_per_cm3": 4.67, "volume_Å3_per_atom": 31.12, "magnetic_order": "none", "formation_energy_with_spin_orbit_eV_per_atom": -0.846, "band_gap_with_spin_orbit_eV": 2.05, "least_direct_gap_with_spin_orbit_eV": 2.16, "dimensions_of_bonding": 3, "is_polar": false, "nearest_neighbours_Å": {"S–S": 2.1, "Sn–S": 2.42, "Fr–S": 3.55}, "neighbours": {"Fr": "9 S at 3.55 to 4.14 Å [2 more S at 4.51 to 4.55 Å]", "Sn": "5 S at 2.42 to 2.59 Å [SnS₅ trigonal bipyramid]", "S1": "1 S at 2.10 Å, 1 Sn at 2.50 Å (S–S–Sn 104°) and 3 Fr (1 at 3.61, 1 at 3.68 and 1 at 3.79 Å)", "S2": "2 Sn at 2.43 and 2.56 Å (94° apart) and 3 Fr (1 at 3.55, 1 at 3.57 and 1 at 4.04 Å)", "S3": "2 Sn at 2.42 and 2.59 Å (89° apart) and 3 Fr (1 at 3.64, 1 at 3.67 and 1 at 4.14 Å)"}, "shortest_distances_of_other_pairs_Å": {"Sn–Sn": 3.53}, "lowest_mixture_of_other_formulas": [{"formula": "Fr2SnS3", "space_group": "C2/m", "share_of_atoms": 0.545, "formation_energy_eV_per_atom": -1.114, "structure_is_by_analogy": true}, {"formula": "SnS2", "space_group": "P-3m1", "share_of_atoms": 0.3, "formation_energy_eV_per_atom": -0.521, "structure_is_from": "the Materials Project"}, {"formula": "Fr2SnS14", "space_group": "P2_1/c", "share_of_atoms": 0.154, "formation_energy_eV_per_atom": -0.41, "structure_is_by_analogy": true}], "energy_above_that_mixture_meV_per_atom": -21}, "notes_on_the_results": {"notes": ["DFT reaches this structure both by itself and after a learned potential has taken the relaxation's first steps. No distortion of lower symmetry was looked for, except any that an order of spins or orbitals brings, so the crystal may be unstable against one.", "Through its 5 S, Sn shares edges with 2 Sn. That count leaves out Fr.", "The formation energy is relative to bcc Fr (a calculated form, as the solid has never been made), grey Sn and orthorhombic S₈.", "The relaxed crystal is itself among the listed phases, one built by analogy with a form of CsSnS₃.", "No moments survive from a start with parallel spins.", "The band gap is indirect, from the zone-boundary point k = (0, 0, 0.5) to the zone-boundary point k = (0, 0.5, 0). The least direct gap lies at the zone-boundary point k = (0, 0.5, 0). Here k is in the reciprocal axes of the conventional cell."]}, "run_times": {"relaxation_and_ground_state": ["The learned potential PET-MAD, first guess at the structure, which DFT may not use (10 atoms): 7 s on 4 vCPUs (AMD EPYC).", "r²SCAN+rVV10 single point, 3 runs (10 atoms): from 24 s to 26 s (both of those: 36 k-points, spin-polarised) on 16 vCPUs (Intel Xeon), summing to 74 s.", "r²SCAN+rVV10 single point (10 atoms, 3×3×3 k-mesh): 28 s on 4 vCPUs (Intel Xeon).", "r²SCAN+rVV10 relaxation, 4 runs (10 atoms): from 19 s (36 k-points, 2 steps) to 1.8 min (36 k-points, 14 steps) on 16 vCPUs (Intel Xeon), summing to 4.0 min.", "r²SCAN+rVV10 single point with band energies, 2 runs (10 atoms, 36 k-points): 12 s (bands at 53 k-points) and 15 s (bands at 125 k-points) on 16 vCPUs (Intel Xeon).", "r²SCAN+rVV10 single point with band energies (10 atoms, 36 k-points, bands at 15 k-points): 34 s on 4 vCPUs (Intel Xeon).", "r²SCAN+rVV10+SOC single point with band energies (10 atoms, 3×3×3 k-mesh, bands at 14 k-points): 51 s on 16 vCPUs (Intel Xeon).", "Together these used 1.8 vCPU-hours."]}}